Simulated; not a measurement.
{"formula": "EuB6", "space_group": "Pm-3m", "property": "the elastic constants, and the bulk, shear and Young's moduli", "method": {"name": "small strains, starting from the crystal as relaxed in PBEsol", "program": "our DFT code", "run_in": "PBEsol", "as_run": ["Our DFT code strained the relaxed crystal, in PBEsol."], "in_general": "The cell is strained slightly along each independent direction, its atoms are relaxed, and the elastic constants are read from the stresses, in the ground state's own method and magnetic order. The moduli are Hill's means for a dense polycrystal at 0 K. They say how a perfect crystal gives at first, and nothing of when it yields or breaks. Our DFT code, VASP or ABINIT gives the forces and stresses, and our own scripts fit the constants to them. Outside our DFT code they also relax the atoms, and they correct VASP's stress for its cutoff."}, "notes": ["Our DFT code strained the relaxed crystal, in PBEsol."], "caution": "Some of these results are doubtful; see the notes after them.", "values": {"bulk_modulus_in_GPa": 159, "shear_modulus_in_GPa": 106, "Young's_modulus_in_GPa": 261}, "structure": {"cell": {"a": 4.126}, "sites": [["Eu", "1a", 0, 0, 0], ["B", "6f", 0.2007, 0.5, 0.5]], "relaxed_in": "PBEsol", "starting_structure": "a measured one from the Crystallography Open Database"}, "notes_on_the_results": {"notes": ["Elastic constants in GPa (atoms relaxed under strains of about 2%): C₁₁ = 453, C₁₂ = 12.0, C₄₄ = 62.2.", "A polycrystal, by Hill's mean: bulk modulus 159 GPa, shear modulus 106 GPa, Young's modulus 261 GPa, Poisson's ratio 0.23. The crystal is so anisotropic that the mean is only a rough guide, since Reuss's and Voigt's bounds put the shear modulus between 87.3 and 126 GPa."]}, "run_times": {"this_calculation": ["Our DFT code, PBEsol relaxation in a fixed cell for the elastic constants, 3 runs (7 atoms, 16×16×16 k-mesh, spin-polarised): from 11 s (3 steps) to 47 s (5 steps) on 16 vCPUs (AMD EPYC), summing to 96 s."]}}